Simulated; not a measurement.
{"formula": "Cu2HgGeTeSe3", "space_group": "Cm", "property": "Bader charges", "method": {"name": "r²SCAN+rVV10, with Bader's analysis of the density", "program": "our DFT code", "known_error": "In our tests on over 100 crystals, our DFT code's and VASP's mean charges of an element differed by 0.01 e in the median, and by about 0.3 e at most, in perchlorates, where our DFT code's match a calculation with all the electrons."}, "notes": ["A Bader charge is not an oxidation state: in a salt it's usually smaller, and in an alloy it also counts how the atoms share the space.", "Our own script averages the atoms' charges, and gives any maximum of the density on a bond between two like atoms of a non-metal or metalloid to those atoms.", "Electrons between the atoms, as in an electride, count as an atom's unless the density has a maximum there.", "The values leave out spin–orbit coupling.", "The remaining notes are on the crystal's structure and ground state.", "r²SCAN+rVV10 puts Cu's and Ag's filled d levels too high, so such a compound's gap is typically 0.6 to 1.1 eV too narrow, and can close."], "structure": {"cell": {"a": 8.31, "b": 8.282, "c": 6.941, "beta": 126.05}, "sites": [["Cu", "4b", 0, 0.236, 0], ["Hg", "2a", 0.49, 0, 0.483], ["Ge", "2a", 0.9752, 0, 0.4796], ["Te", "2a", 0.3611, 0, 0.7716], ["Se", "2a", 0.8885, 0, 0.7549], ["Se", "4b", 0.3536, 0.2706, 0.2137]], "relaxed_in": "r²SCAN+rVV10", "starting_structure": "a calculated one from the Open Quantum Materials Database"}, "values": {"mean_charges_e": {"Cu": 0.37, "Hg": 0.34, "Ge": 0.82, "Te": -0.21, "Se": -0.56}, "mean_basin_volumes_Å3": {"Cu": 15.6, "Hg": 26.6, "Ge": 17.8, "Te": 33.7, "Se": 28.0}}, "ground_state": {"method": "r²SCAN+rVV10", "program": "our DFT code", "energy_above_hull_meV_per_atom": 25, "magnetic_order": "none"}, "run_times": {"this_property": ["Our DFT code, r²SCAN+rVV10 single point with Bader charges (8 atoms, 420 k-points): 27 s on 16 vCPUs (AMD EPYC)."]}}